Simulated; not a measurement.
{"material": "AlN with Y on 8.33% of the cation sites, with the dopants in quasi-random arrangement 3, stress-free", "series": ["AlN with 4 Y on cation sites, in a cell of 48 formula units, stress-free: the dopants' arrangement changes", "AlN with 4 X on cation sites, in a cell of 48 formula units, with the dopants in quasi-random arrangement 3, stress-free: the element X changes", "AlN with n Y on cation sites, in a cell of 48 formula units, with the dopants in quasi-random arrangement 3, stress-free: the number n changes"], "method": "Plane-wave PAW DFT in our DFT code, with static nuclei, in a neutral periodic cell of 48 formula units, Al44Y4N48. Structures were searched with the learned potential PET-MAD, which also proposed the steps, and relaxed on r²SCAN+rVV10's forces at the k-point (¼, ¼, ¼). Values in r²SCAN, PBEsol and LDA are each relaxed again in that functional, on its own lattice, and HSE06's are single points on the r²SCAN+rVV10 structures. Energies, gaps and charges are taken on four k-points that include Γ, after a search for lower electronic states, which also tries spin in the main method, and in the others if the gap is narrow. A gap is between the last filled and the first empty level there, a defect's included. The smooth cutoff is centred at 570 eV, or 510 eV in HSE06. The cell's size and c/a are free, and it keeps its hexagonal or cubic shape. The cations are in one fixed quasi-random arrangement. Coordinations are Hoppe's effective ones, with their weighted bond lengths. The layered structure is the wurtzite's own cell, relaxed with each column's mean buckling held at zero, so it needn't be a minimum. Rock salt and zinc blende have a quasi-random arrangement of their own. Two cells' levels are lined up by the mean electrostatic potential at their N atoms. There is no vibrational, surface or interface energy.", "known_errors": ["The checks against measurements give mean differences, for r²SCAN+rVV10 unless another method is named. Our marks were set beforehand. A value's is in brackets, and changes between compositions or stresses have to be within 50% of their size, with 80% going the right way.", "The lattice constant a, against AlScN and GaScN films: 0.8% off on 13 values (mark 1%); the changes are 31% off; 9 of 9 go the right way. This met our marks.", "The ratio c/a, against AlScN, AlBN, GaScN and ZnMgO films: 0.9% off on 20 values (mark 1.5%); the changes are 33% off; 12 of 12 go the right way. This met our marks.", "The HSE06 gap, against AlScN, AlBN, AlYN and ZnMgO films: 12% off on 13 values (mark 10%); the changes are 39% off; 7 of 8 go the right way. This missed our marks.", "The dopant's share past which rock salt is lower than wurtzite, against where it first appears in films: 33% off on 4 values (mark 25%). This missed our marks. It's 49% against 35 to 40% in AlScN, 37% against 58% in ZnMgO, and 19% against 30% in AlCrN.", "Other dopants weren't checked, nor the effects of vacancies or strain.", "VASP's r²SCAN+rVV10 differs by 1% on 7 energies (of 339 meV per formula unit on average).", "In undoped crystals, on 33 energies (of 350 meV per formula unit on average), the differences from the RPA are 3% for r²SCAN+rVV10, 5% for r²SCAN, 9% for PBEsol, 6% for LDA and 4% for HSE06.", "A doped cell's stress-free phases are searched twice, the second time harder. So a lower form may remain.", "Another quasi-random arrangement of the dopants changed 36 energies between phases by 5% on average, and 27 meV per formula unit at most."], "energy_over_the_wurtzite_phase_meV_per_formula_unit": {"layered hexagonal (held flat)": {"r²SCAN+rVV10": 218.9, "r²SCAN": 228.4, "PBEsol": 178.5, "LDA": 176.8, "HSE06": 214.2, "methods_agree_on_the_sign": "yes"}, "rock salt": {"r²SCAN+rVV10": 335.4, "r²SCAN": 376.9, "PBEsol": 235.9, "LDA": 226.3, "HSE06": 326.5, "methods_agree_on_the_sign": "yes"}, "zinc blende": {"r²SCAN+rVV10": 59.3, "r²SCAN": 59.4, "PBEsol": 55.7, "LDA": 56.6, "HSE06": 63.7, "methods_agree_on_the_sign": "yes"}}, "lowest_of_these": {"r²SCAN+rVV10": "wurtzite", "r²SCAN": "wurtzite", "PBEsol": "wurtzite", "LDA": "wurtzite", "HSE06": "wurtzite"}, "changes": {"from": "AlN with Y on 8.33% of the cation sites, stress-free", "the wurtzite phase's own energy, in meV per formula unit": {"r²SCAN+rVV10": 6.8, "r²SCAN": 6.9, "PBEsol": 5.6, "LDA": 5.7, "HSE06": 7.0, "methods_agree_on_the_sign": "yes"}, "the layered hexagonal (held flat) phase's energy over the wurtzite phase's, in meV per formula unit": {"r²SCAN+rVV10": 2.5, "r²SCAN": 2.5, "PBEsol": 2.5, "LDA": 2.5, "HSE06": 2.4, "methods_agree_on_the_sign": "yes"}, "the rock salt phase's energy over the wurtzite phase's, in meV per formula unit": {"r²SCAN+rVV10": -1.4, "r²SCAN": -1.4, "PBEsol": -1.0, "LDA": -0.9, "HSE06": -1.8, "methods_agree_on_the_sign": "too close to tell"}, "the zinc blende phase's energy over the wurtzite phase's, in meV per formula unit": {"r²SCAN+rVV10": -1.6, "r²SCAN": -1.7, "PBEsol": -1.1, "LDA": -1.0, "HSE06": -2.0, "methods_agree_on_the_sign": "too close to tell"}, "the wurtzite phase's gap, in eV": {"r²SCAN+rVV10": 0.11, "r²SCAN": 0.11, "PBEsol": 0.12, "LDA": 0.13, "HSE06": 0.11, "methods_agree_on_the_sign": "yes"}, "the wurtzite phase's last filled and first empty levels, in eV": {"HSE06": [-0.11, 0.0]}}, "phases": {"wurtzite": {"search": "PET-MAD relaxed 51 starts, of which 51 kept this phase, and r²SCAN+rVV10 refined 2.", "r²SCAN+rVV10": {"a_A": 3.163, "c_A": 5.031, "c_over_a": 1.591, "mean_u": 0.3835, "least_and_most_buckling_of_a_column_A": [0.43, 0.65], "volume_per_cation_site_A3": 21.79, "by_element": {"Al": {"coordination": 4.0, "bond_A": 1.9, "bader_charge_e": 2.5}, "Y": {"coordination": 4.0, "bond_A": 2.181, "bader_charge_e": 1.96}, "N": {"coordination": 3.8, "bond_A": 1.907, "bader_charge_e": -2.45}}}, "r²SCAN": {"a_A": 3.167, "c_A": 5.039}, "PBEsol": {"a_A": 3.171, "c_A": 5.036}, "LDA": {"a_A": 3.146, "c_A": 4.995}, "gap_eV": {"r²SCAN+rVV10": 4.29, "r²SCAN": 4.31, "PBEsol": 3.61, "LDA": 3.85, "HSE06": 5.07}}, "layered hexagonal (held flat)": {"r²SCAN+rVV10": {"a_A": 3.35, "c_A": 4.237, "c_over_a": 1.265, "mean_u": 0.5, "least_and_most_buckling_of_a_column_A": [0.0, 0.0], "volume_per_cation_site_A3": 20.59, "by_element": {"Al": {"coordination": 4.5, "bond_A": 1.956, "bader_charge_e": 2.52}, "Y": {"coordination": 4.9, "bond_A": 2.195, "bader_charge_e": 1.95}, "N": {"coordination": 4.4, "bond_A": 1.966, "bader_charge_e": -2.47}}}, "r²SCAN": {"a_A": 3.353, "c_A": 4.245}, "PBEsol": {"a_A": 3.361, "c_A": 4.235}, "LDA": {"a_A": 3.336, "c_A": 4.195}, "gap_eV": {"r²SCAN+rVV10": 3.26, "r²SCAN": 3.29, "PBEsol": 2.77, "LDA": 2.8, "HSE06": 4.01}, "last_filled_and_first_empty_levels'_shifts_from_the_wurtzite_phase_eV": {"HSE06": [1.14, 0.08]}}, "rock salt": {"search": "PET-MAD relaxed 51 starts, of which 51 kept this phase, and r²SCAN+rVV10 refined 2.", "r²SCAN+rVV10": {"a_A": 4.132, "volume_per_cation_site_A3": 17.64, "by_element": {"Al": {"coordination": 5.8, "bond_A": 2.041, "bader_charge_e": 2.53}, "Y": {"coordination": 6.0, "bond_A": 2.227, "bader_charge_e": 1.97}, "N": {"coordination": 5.7, "bond_A": 2.051, "bader_charge_e": -2.48}}}, "r²SCAN": {"a_A": 4.137}, "PBEsol": {"a_A": 4.139}, "LDA": {"a_A": 4.105}, "gap_eV": {"r²SCAN+rVV10": 3.46, "r²SCAN": 3.49, "PBEsol": 2.88, "LDA": 2.86, "HSE06": 4.18}, "last_filled_and_first_empty_levels'_shifts_from_the_wurtzite_phase_eV": {"HSE06": [0.82, -0.07]}}, "zinc blende": {"search": "PET-MAD relaxed 51 starts, of which 51 kept this phase, and r²SCAN+rVV10 refined 2.", "r²SCAN+rVV10": {"a_A": 4.438, "volume_per_cation_site_A3": 21.86, "by_element": {"Al": {"coordination": 4.0, "bond_A": 1.901, "bader_charge_e": 2.49}, "Y": {"coordination": 4.0, "bond_A": 2.181, "bader_charge_e": 1.94}, "N": {"coordination": 3.8, "bond_A": 1.909, "bader_charge_e": -2.44}}}, "r²SCAN": {"a_A": 4.444}, "PBEsol": {"a_A": 4.447}, "LDA": {"a_A": 4.412}, "gap_eV": {"r²SCAN+rVV10": 3.53, "r²SCAN": 3.57, "PBEsol": 2.92, "LDA": 2.94, "HSE06": 4.23}, "last_filled_and_first_empty_levels'_shifts_from_the_wurtzite_phase_eV": {"HSE06": [-0.05, -0.88]}}}, "r²SCAN+rVV10_structure_of_the_wurtzite_phase": {"cell_A": [[9.488, 0.0, 0.0], [0.0, 10.956, 0.0], [0.0, 0.0, 10.062]], "fractional_positions": {"Al": "0.9959 0.0029 0.9929; 0.1634 0.2493 0.9998; 0.9900 0.1705 0.2479; 0.1622 0.4083 0.2487; 0.9958 0.9997 0.5064; 0.1642 0.2568 0.4974; 0.9990 0.1688 0.7483; 0.1639 0.4150 0.7499; 0.0002 0.4975 0.0003; 0.1628 0.7423 0.9913; 0.9944 0.6588 0.2510; 0.9972 0.4990 0.4998; 0.1599 0.7454 0.5128; 0.9971 0.6629 0.7509; 0.1642 0.9173 0.7612; 0.3371 0.0028 0.9968; 0.5025 0.2583 0.9992; 0.3391 0.1774 0.2425; 0.5035 0.4122 0.2491; 0.4997 0.2598 0.4995; 0.3328 0.1712 0.7567; 0.5010 0.4171 0.7502; 0.3310 0.4915 0.9950; 0.5027 0.7470 0.9949; 0.5126 0.9185 0.2547; 0.3314 0.4985 0.5077; 0.5061 0.7446 0.5088; 0.3342 0.6641 0.7515; 0.4981 0.9137 0.7528; 0.8330 0.2580 0.9985; 0.6683 0.1705 0.2582; 0.8294 0.4180 0.2500; 0.6713 0.9992 0.5014; 0.8337 0.2515 0.5006; 0.6665 0.1727 0.7443; 0.8332 0.4172 0.7498; 0.6671 0.5016 0.9987; 0.8399 0.7446 0.9997; 0.6731 0.6695 0.2491; 0.8298 0.9173 0.2589; 0.6683 0.5007 0.4999; 0.8339 0.7476 0.4996; 0.6696 0.6649 0.7510; 0.8373 0.9117 0.7447", "Y": "0.1575 0.9188 0.2318; 0.3339 0.0059 0.4987; 0.3405 0.6572 0.2475; 0.6719 0.0017 0.9996", "N": "0.9669 0.0145 0.1776; 0.1600 0.2435 0.1886; 0.9994 0.1661 0.4404; 0.1636 0.4212 0.4401; 0.0009 0.0020 0.6950; 0.1665 0.2496 0.6889; 0.9968 0.1694 0.9374; 0.1629 0.4132 0.9386; 0.9967 0.4941 0.1911; 0.1481 0.7309 0.1742; 0.9981 0.6626 0.4422; 0.1456 0.9042 0.4511; 0.9994 0.4983 0.6893; 0.1643 0.7498 0.7043; 0.9988 0.6588 0.9375; 0.1661 0.9179 0.9559; 0.3594 0.0120 0.1900; 0.5096 0.2515 0.1884; 0.3333 0.1953 0.4288; 0.5009 0.4240 0.4404; 0.3308 0.0023 0.7162; 0.4968 0.2518 0.6887; 0.3349 0.1722 0.9456; 0.5013 0.4207 0.9380; 0.3321 0.4689 0.1810; 0.5242 0.7624 0.1804; 0.3318 0.6671 0.4685; 0.5199 0.9029 0.4421; 0.3318 0.4966 0.6962; 0.5027 0.7475 0.6969; 0.3343 0.6603 0.9457; 0.4835 0.9058 0.9353; 0.6713 0.0061 0.2182; 0.8282 0.2556 0.1905; 0.6647 0.1699 0.4487; 0.8319 0.4161 0.4402; 0.6668 0.0005 0.6972; 0.8350 0.2523 0.6884; 0.6672 0.1906 0.9300; 0.8341 0.4210 0.9398; 0.6647 0.5034 0.1902; 0.8370 0.7514 0.1928; 0.6688 0.6641 0.4402; 0.8352 0.9153 0.4485; 0.6670 0.4994 0.6903; 0.8337 0.7462 0.6876; 0.6708 0.6661 0.9397; 0.8551 0.9011 0.9283"}}, "run_times": ["one phase's search with PET-MAD, and its r²SCAN+rVV10 relaxations in our DFT code, 6 runs (96 atoms): 111 to 361 s each on 8 vCPUs (AMD EPYC 9755, Intel Xeon).", "one route's r²SCAN+rVV10 relaxations and elastic bands in our DFT code, with starts and steps from PET-MAD (96 atoms): 1,257 s on 8 vCPUs (AMD EPYC 9755).", "r²SCAN+rVV10 single points in our DFT code, with a search for lower electronic states and Bader charges (96 atoms): 729 s on 8 vCPUs (AMD EPYC 9755).", "the phases, bands and saddle relaxed again in r²SCAN, in our DFT code, with steps from PET-MAD (96 atoms): 357 s on 8 vCPUs (AMD EPYC 9755).", "r²SCAN single points in our DFT code, with a search for lower electronic states (96 atoms): 253 s on 8 vCPUs (AMD EPYC 9755).", "the phases, bands and saddle relaxed again in PBEsol, in our DFT code, with steps from PET-MAD (96 atoms): 277 s on 8 vCPUs (AMD EPYC 9755).", "PBEsol single points in our DFT code, with a search for lower electronic states (96 atoms): 55 s on 8 vCPUs (AMD EPYC 9755).", "the phases, bands and saddle relaxed again in LDA, in our DFT code, with steps from PET-MAD (96 atoms): 296 s on 8 vCPUs (AMD EPYC 9755).", "LDA single points in our DFT code, with a search for lower electronic states (96 atoms): 51 s on 8 vCPUs (AMD EPYC 9755).", "HSE06 single points in our DFT code, with a search for lower electronic states (96 atoms): 29 s on one H100."]}